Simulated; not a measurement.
{"formula": "Ag2Au4Ga", "space_group": "Cmmm", "property": "optical response and colour of a metal", "method": {"name": "r²SCAN", "program": "dft", "known_error": "In our tests on 21 metals, its reflectance near 633 nm missed the measured one by 4 percentage points in the median, but by 19 to 28 in copper, TiN and AuAl₂, and in an earlier test by 38 in VN."}, "notes": ["The spectrum is that of independent particles, without local fields or spin–orbit coupling. The free electrons' damping isn't calculated, but taken as 0.1 eV. The transitions between bands are smeared by 0.1 eV, and their lifetimes, which would smooth peaks and dips, are left out.", "A reflectance is a flat surface's at normal incidence, and the colour is that of its mirror reflection in daylight. They and ε are means over polarisations. The film is free-standing and has that mean ε, and the sunlight is AM1.5G. The sphere is far smaller than the wavelength, and a value for a range is a mean over photon energy.", "r²SCAN puts the filled d bands of Ag and Au too high, so any transitions from them begin too low, in a true metal by some tenths of an eV.", "The lowest plasmon is taken as the first energy at which ε₁ rises through zero with an ε₂ under 2, or under 5 if that zero is sharp."], "structure": {"cell": {"a": 7.702, "b": 8.159, "c": 4.071}, "sites": [["Ag", "4g", 0.1852, 0, 0], ["Au", "4f", 0.25, 0.25, 0.5], ["Au", "4i", 0, 0.2983, 0], ["Ga", "2c", 0.5, 0, 0.5]], "relaxed_in": "r²SCAN", "starting_structure": "a calculated one from the Alexandria database"}, "values": {"unscreened_plasma_energy_of_free_electrons_eV": 5.98, "least_unscreened_plasma_energy_over_polarisations_eV": 4.88, "polarisation_of_plasmon_and_onset": "along c", "lowest_plasmon_eV": null, "interband_onset_eV": null, "reflectance_percent": {"450 nm": 60, "550 nm": 66, "633 nm": 67, "650 nm": 71}, "permittivity_at_633_nm": {"ε1": -9.9, "ε2": 10}, "interband_ε2": {"0.5 eV": 80, "0.75 eV": 76, "1 eV": 54, "1.25 eV": 28, "1.5 eV": 15, "2 eV": 10, "3 eV": 7.5, "5 eV": 4.6}, "plasmonic_quality_−ε1/ε2_at_633_nm": 0.96, "colour_CIELAB": {"L*": 85, "a*": -2, "b*": 4, "C*": 5}, "sunlight_absorbed_by_an_opaque_piece_percent": 26, "daylight_through_a_10_nm_film_percent": 31, "width_of_hyperbolic_range_eV": 0.0, "absorption_of_a_small_sphere_in_water_um2_per_um3": {"400 to 700 nm": 23, "700 to 1350 nm": 2.6}, "mean_interband_ε2_from_800_to_2500_nm": 49}, "ground_state": {"method": "r²SCAN", "program": "dft", "energy_above_hull_meV_per_atom": 60, "magnetic_order": "none"}, "notes_on_the_results": {"notes": ["The free electrons' plasma energy is 5.98 eV (4.9 along a, 5.9 along b and 7.0 along c). The plasmon is given for light polarised along c, where the crystal conducts best. That polarisation's ε₁ first rises through zero at 7.96 eV, but with an ε₂ of 2.7 that is too damped to count as a plasmon. With such a loss a zero counts only if its width is under a fifth of its energy, and this one's width is 5.94 eV. That polarisation has no plasmon up to 22 eV.", "Up to 8 eV, the mean ε₂ of the transitions between bands has a local peak of 13 at 2.2 eV. For light polarised along c, the ε₂ of the transitions between bands is already over 1 at 0.3 eV, the lowest energy that is looked at, so no onset is given.", "At 633 nm, by axis, ε is −5.3 + 13i along a, −9.2 + 9.6i along b and −15 + 8.7i along c. Depending on the polarisation, it reflects 56% along a, 67% along b and 79% along c, a contrast of 23 points.", "The absorption of a small sphere of it in water has no strong, clear peak between 0.5 and 5 eV, but rises to 89 μm² per μm³ by 5 eV. The sphere's plasmon needs ε₁ near −3.5 and a small ε₂.", "From 5.95 eV to 7.95 eV, ε₁ is negative for one polarisation and positive for another. But to count as hyperbolic it has to be larger in size than ε₂ in both, and no such range is 0.05 eV wide. Within that stretch it comes nearest at 7.32 eV, where ε is 0.14 + 2.9i along a, 0.33 + 3.7i along b and −0.30 + 3.3i along c."]}, "run_times": {"this_property": ["r²SCAN single point with independent-particle optics (7 atoms, 512 k-points, 103 bands, k·p interpolation between the k-points): 76 s on 4 vCPUs (AMD EPYC)."]}}